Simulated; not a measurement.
{"material": "amorphous SiO₂/largely crystalline HfO₂ with an oxide layer of 50% Cs and 50% Tl", "family": "dipole layers between amorphous silica and largely crystalline hafnia", "design": {"dopant": "Tl", "codopant": "Cs", "share": 50}, "added_cations_1e14_per_cm2": {"Cs": 3.63, "Tl": 3.63}, "method": "Learned potentials made this structure. NEP89 quenched the two films, and PET-MAD relaxed them, and then, with every mass set to 25 u, melted the middle of the stack at 5000 K, held it at 3200 K for 4.5 ps, cooled it to 1400 K in 9 ps and then to 100 K, and relaxed it. r²SCAN at 500 eV (PAW, Γ point, dipole correction) then relaxed it for up to 12 steps, towards 0.12 eV/Å. Atoms tagged 0 stayed where the potentials put them, and those tagged 2 moved as one body. The undoped stacks' and crystalline oxides' values were calculated beforehand in the DFT code, with the same PAW files. A threshold shift is the vacuum step of a blank, which is the same stack with a layer of HfO₂, less this stack's.", "check_against_measurements": "This method missed its check: for six elements, differences between mean shifts were 0.32 V off, where 0.25 was allowed and predicting no change gives 0.44. That supports a large change's direction, and not its size. The other quantities are unchecked. No measured shift was compared for Cs. No measured shift was compared for Tl.", "limits": "There is no silicon channel, gate metal or fixed charge, and the layer was put at the interface by hand. The potentials have no explicit long-range electrostatics. PET-MAD's energies favour large dipoles more than r²SCAN's do, so it probably exaggerates differences between layers. The slab's free faces can set its gap. The melt's height is fixed by an assumed volume for each oxide, which the added thickness mostly repeats.", "note": "This is one small glass. Its step scatters from glass to glass by 0.6 to 1.2 V, depending on the layer, so only the mean of many is a prediction. A state's shares are as the DFT code divides it among the atoms, and another division would give other shares.", "zero_of_the_shifts": "The blank only adds HfO₂ to HfO₂, which should shift nothing, yet its vacuum step lies 0.26 ± 0.05 V from that of the stack with no layer, for an unknown cause. So the zero of these shifts is unsure by about that much, and those from the blank were mostly more negative than the measured ones.", "threshold_shift_of_all_cells_V": {"mean": -1.722, "standard_error": 0.103, "cells": 122, "mean_from_the_stack_with_no_layer": -1.457}, "r2SCAN": {"vacuum_step_hafnia_less_silica_eV": -0.184, "slab_gap_eV": 3.271, "highest_filled_state_shares": {"O": 0.55, "Si": 0.01, "Hf": 0.04, "Cs": 0.01, "Tl": 0.39}, "lowest_empty_state_shares": {"O": 0.44, "Si": 0.1, "Hf": 0.04, "Cs": 0.06, "Tl": 0.37}, "threshold_shift_V": -1.433, "largest_force_left_eV_per_angstrom": 0.111, "dopants": {"Cs": {"effective_coordination_number": 5.84, "oxygen_bond_angstrom": 3.088, "share_of_its_oxygens_on_Si": 0.54, "share_of_its_oxygens_on_Hf": 0.5}, "Tl": {"effective_coordination_number": 2.55, "oxygen_bond_angstrom": 2.496, "share_of_its_oxygens_on_Si": 0.33, "share_of_its_oxygens_on_Hf": 0.67}}, "Si_O_Si_bridges": 46, "oxygens_on_one_Si": 4, "O_O_bonds": 0}, "structure_from_the_learned_potentials": {"cell_angstrom": [10.5, 10.5, 30.0], "elements": "O O O O Si O Si O O O O O Si O O Si Si Si O Si Si O O O Si O Si O O Si O O O Si O O O O O Si Si O O Si O O O O O Si Si O O O O O O Si Si O Si O O O Si Si O O Si O O Si O O Hf Hf O O O O O O O O O Hf Hf O Hf O Hf Hf Hf Hf O O Hf O Hf O O O O O O O O Hf Hf O Hf Hf Hf O O O Hf O O O O O O Hf O Hf O O O O O O Hf Hf O O O Hf O O O O Hf Hf Cs Tl Tl Cs O O O Cs O Tl Tl Cs", "tags": "101100001101111010111001000011101101111100010001011101000000111001010010112112121122211212111222212212111212222211222221211211111212212111122212111111111111", "positions_angstrom": [[4.909, 7.237, 12.603], [8.443, 6.073, 7.925], [3.445, 5.118, 13.13], [5.021, 0.228, 11.871], [9.724, 2.888, 8.407], [2.887, 0.908, 8.111], [4.263, 3.494, 7.079], [10.034, 6.24, 5.916], [7.539, 8.051, 11.952], [2.376, 10.153, 12.075], [4.219, 4.968, 6.412], [9.167, 6.354, 10.534], [3.72, 1.718, 9.3], [5.672, 7.088, 10.107], [2.263, 7.574, 12.279], [7.697, 0.242, 5.936], [3.559, 0.853, 12.392], [8.454, 5.959, 6.292], [7.25, 1.289, 11.244], [3.461, 6.469, 12.262], [4.524, 3.78, 13.154], [3.634, 6.554, 8.274], [2.22, 6.694, 6.11], [0.843, 8.943, 10.27], [1.938, 1.7, 7.025], [7.77, 4.581, 5.702], [6.352, 8.117, 6.196], [4.83, 7.526, 6.052], [7.369, 4.562, 9.789], [6.011, 0.484, 10.618], [8.316, 3.435, 11.882], [3.028, 2.708, 6.323], [8.924, 8.856, 9.129], [8.746, 5.361, 9.319], [8.655, 2.882, 7.219], [9.267, 2.026, 9.722], [5.544, 3.822, 11.805], [3.472, 5.949, 10.724], [3.079, 1.574, 10.754], [8.75, 1.904, 11.29], [7.491, 9.409, 8.58], [9.236, 10.458, 5.493], [0.541, 7.594, 8.01], [2.21, 8.847, 11.171], [6.641, 9.567, 5.464], [3.904, 3.24, 8.671], [10.012, 4.357, 9.041], [6.634, 9.675, 9.918], [6.643, 8.289, 7.779], [4.07, 7.064, 9.705], [7.026, 4.242, 11.358], [7.125, 5.785, 12.049], [7.672, 0.173, 7.571], [9.593, 6.618, 13.228], [0.144, 10.117, 7.778], [0.609, 8.67, 5.609], [5.844, 3.1, 6.908], [0.024, 8.908, 8.858], [0.727, 7.261, 6.41], [7.322, 1.73, 5.384], [8.654, 6.779, 12.035], [9.765, 1.273, 12.297], [3.432, 8.506, 10.121], [1.306, 0.767, 5.853], [0.179, 10.134, 6.147], [6.203, 7.19, 11.627], [0.671, 2.4, 7.826], [3.585, 2.484, 12.917], [3.73, 6.478, 6.676], [7.495, 7.1, 5.65], [5.264, 1.218, 9.398], [7.357, 3.101, 6.291], [10.18, 5.376, 21.004], [5.156, 0.149, 18.857], [7.427, 7.102, 24.188], [6.158, 3.673, 20.497], [10.453, 7.394, 18.784], [8.575, 1.853, 24.615], [3.699, 0.349, 14.06], [8.901, 3.604, 22.803], [4.993, 1.751, 20.951], [0.026, 8.869, 20.937], [3.325, 5.349, 24.613], [0.928, 3.6, 22.61], [0.888, 8.852, 24.568], [6.462, 0.088, 20.43], [3.782, 1.679, 19.178], [8.576, 8.851, 24.616], [8.935, 1.628, 18.662], [6.176, 3.605, 22.603], [9.011, 8.832, 19.364], [2.931, 0.148, 15.883], [0.916, 6.915, 20.416], [7.428, 3.603, 24.189], [3.331, 8.856, 24.612], [6.135, 8.854, 24.557], [4.767, 8.855, 23.082], [4.643, 3.615, 19.051], [10.019, 8.853, 23.093], [3.33, 1.853, 24.612], [7.693, 8.836, 20.914], [3.647, 3.603, 22.795], [10.322, 0.075, 18.889], [5.114, 8.906, 20.829], [2.711, 7.465, 19.667], [3.651, 7.103, 22.803], [3.346, 1.602, 17.197], [4.766, 1.855, 23.082], [7.43, 0.101, 24.189], [0.886, 1.854, 24.57], [10.018, 1.854, 23.094], [2.18, 3.601, 24.192], [0.986, 0.294, 20.49], [8.587, 1.924, 16.821], [8.9, 7.106, 22.797], [6.13, 5.354, 24.56], [2.18, 7.103, 24.193], [6.177, 7.101, 22.601], [0.929, 7.106, 22.609], [7.376, 2.126, 19.97], [3.65, 0.105, 22.796], [4.911, 5.425, 20.972], [1.069, 0.148, 15.547], [2.185, 0.102, 24.194], [7.714, 7.499, 18.743], [6.556, 7.071, 20.356], [3.303, 5.653, 17.269], [10.148, 1.798, 21.003], [3.499, 9.041, 16.989], [0.883, 5.357, 24.561], [5.136, 7.103, 18.85], [8.573, 5.355, 24.612], [4.764, 5.352, 23.084], [3.738, 5.578, 19.166], [6.134, 1.856, 24.556], [7.791, 10.372, 18.875], [1.954, 5.067, 19.936], [0.606, 3.612, 20.422], [2.719, 10.291, 19.652], [8.903, 0.103, 22.803], [0.929, 0.102, 22.613], [6.178, 0.102, 22.603], [4.024, 8.878, 18.989], [10.014, 5.356, 23.088], [6.654, 1.23, 14.794], [10.367, 9.65, 13.541], [1.486, 7.316, 16.64], [8.756, 5.271, 17.377], [7.321, 5.191, 20.127], [2.068, 2.159, 20.138], [10.119, 3.286, 18.783], [5.558, 6.803, 15.825], [5.288, 3.879, 14.524], [2.905, 3.795, 15.898], [10.366, 2.292, 15.308], [1.052, 3.813, 11.684]]}, "structure_after_r2SCAN": {"cell_angstrom": [10.5, 10.5, 30.0], "elements": "O O O O Si O Si O O O O O Si O O Si Si Si O Si Si O O O Si O Si O O Si O O O Si O O O O O Si Si O O Si O O O O O Si Si O O O O O O Si Si O Si O O O Si Si O O Si O O Si O O Hf Hf O O O O O O O O O Hf Hf O Hf O Hf Hf Hf Hf O O Hf O Hf O O O O O O O O Hf Hf O Hf Hf Hf O O O Hf O O O O O O Hf O Hf O O O O O O Hf Hf O O O Hf O O O O Hf Hf Cs Tl Tl Cs O O O Cs O Tl Tl Cs", "tags": "101100001101111010111001000011101101111100010001011101000000111001010010112112121122211212111222212212111212222211222221211211111212212111122212111111111111", "positions_angstrom": [[4.895, 7.275, 12.552], [8.443, 6.073, 7.925], [3.46, 5.126, 13.089], [4.986, 0.225, 11.788], [9.724, 2.888, 8.407], [2.887, 0.908, 8.111], [4.263, 3.494, 7.079], [10.034, 6.24, 5.916], [7.534, 8.044, 11.942], [2.332, 10.199, 11.977], [4.219, 4.968, 6.412], [9.158, 6.351, 10.538], [3.734, 1.718, 9.271], [5.664, 7.108, 10.072], [2.252, 7.592, 12.265], [7.697, 0.242, 5.936], [3.534, 0.88, 12.301], [8.454, 5.959, 6.292], [7.216, 1.345, 11.179], [3.452, 6.487, 12.247], [4.541, 3.774, 13.068], [3.634, 6.554, 8.274], [2.22, 6.694, 6.11], [0.812, 8.924, 10.268], [1.938, 1.7, 7.025], [7.77, 4.581, 5.702], [6.352, 8.117, 6.196], [4.83, 7.526, 6.052], [7.358, 4.568, 9.739], [6.004, 0.494, 10.58], [8.306, 3.468, 11.83], [3.028, 2.708, 6.323], [8.922, 8.842, 9.106], [8.745, 5.363, 9.319], [8.655, 2.882, 7.219], [9.256, 2.022, 9.697], [5.498, 3.837, 11.674], [3.459, 5.972, 10.708], [3.067, 1.602, 10.702], [8.718, 1.933, 11.261], [7.491, 9.409, 8.58], [9.236, 10.458, 5.493], [0.541, 7.594, 8.01], [2.191, 8.855, 11.153], [6.641, 9.567, 5.464], [3.904, 3.24, 8.671], [10.012, 4.357, 9.041], [6.651, 9.678, 9.92], [6.643, 8.289, 7.779], [4.06, 7.084, 9.697], [6.997, 4.245, 11.302], [7.089, 5.784, 12.001], [7.672, 0.173, 7.571], [9.506, 6.529, 13.267], [0.144, 10.117, 7.778], [0.609, 8.67, 5.609], [5.844, 3.1, 6.908], [0.024, 8.908, 8.858], [0.727, 7.261, 6.41], [7.322, 1.73, 5.384], [8.622, 6.755, 12.041], [9.746, 1.288, 12.244], [3.402, 8.519, 10.089], [1.306, 0.767, 5.853], [0.179, 10.134, 6.147], [6.192, 7.208, 11.591], [0.671, 2.4, 7.826], [3.563, 2.516, 12.826], [3.73, 6.478, 6.676], [7.495, 7.1, 5.65], [5.263, 1.193, 9.332], [7.357, 3.101, 6.291], [10.403, 5.498, 20.492], [5.368, 0.251, 18.352], [7.672, 7.224, 23.678], [6.393, 3.799, 19.994], [10.732, 7.545, 18.253], [8.82, 1.975, 24.106], [3.656, 0.37, 13.918], [9.146, 3.726, 22.293], [5.241, 1.861, 20.456], [0.238, 8.986, 20.424], [3.57, 5.471, 24.103], [1.172, 3.722, 22.1], [1.133, 8.974, 24.058], [6.698, 0.2, 19.92], [3.991, 1.789, 18.769], [8.821, 8.973, 24.106], [9.183, 1.783, 18.246], [6.421, 3.727, 22.093], [9.25, 8.96, 18.828], [2.816, 0.23, 15.663], [1.136, 7.034, 19.918], [7.672, 3.725, 23.679], [3.576, 8.978, 24.102], [6.38, 8.976, 24.047], [5.012, 8.977, 22.572], [4.851, 3.721, 18.578], [10.264, 8.975, 22.584], [3.575, 1.975, 24.102], [7.937, 8.953, 20.381], [3.892, 3.725, 22.285], [10.566, 0.208, 18.379], [5.359, 9.027, 20.336], [2.974, 7.56, 19.302], [3.896, 7.225, 22.293], [3.421, 1.721, 16.83], [5.011, 1.977, 22.572], [7.675, 0.224, 23.679], [1.131, 1.976, 24.06], [10.263, 1.976, 22.585], [2.425, 3.723, 23.683], [1.198, 0.412, 20.0], [8.704, 2.135, 16.447], [9.144, 7.228, 22.288], [6.375, 5.476, 24.05], [2.425, 7.225, 23.683], [6.422, 7.223, 22.091], [1.174, 7.228, 22.099], [7.612, 2.237, 19.517], [3.895, 0.228, 22.286], [5.162, 5.546, 20.469], [0.952, 0.255, 15.287], [2.43, 0.224, 23.684], [7.954, 7.618, 18.208], [6.806, 7.186, 19.832], [3.475, 5.785, 16.828], [10.345, 1.922, 20.475], [3.534, 9.11, 16.61], [1.128, 5.479, 24.051], [5.36, 7.225, 18.355], [8.818, 5.478, 24.102], [5.009, 5.474, 22.574], [3.963, 5.694, 18.715], [6.379, 1.978, 24.046], [8.023, 10.509, 18.357], [2.166, 5.183, 19.417], [0.841, 3.741, 19.924], [2.949, 10.405, 19.226], [9.148, 0.225, 22.293], [1.174, 0.224, 22.103], [6.423, 0.224, 22.093], [4.222, 8.974, 18.558], [10.259, 5.478, 22.578], [6.382, 1.172, 15.292], [10.255, 9.656, 13.472], [1.693, 7.377, 16.114], [9.071, 5.404, 16.798], [7.553, 5.304, 19.592], [2.293, 2.266, 19.72], [10.432, 3.403, 18.246], [5.846, 6.779, 15.504], [5.357, 3.857, 14.394], [2.724, 3.903, 15.697], [10.311, 2.437, 14.799], [1.098, 3.84, 11.574]]}, "run_times": ["melt and quench of 2 cells with the learned potential PET-MAD, 64 runs (156 atoms): 1,880 to 4,487 s each on 4 vCPUs (AMD EPYC, Intel Xeon).", "r²SCAN relaxation, 124 runs (156 atoms): 123 to 1,184 s each on 16 vCPUs (AMD EPYC, Intel Xeon).", "HSE06 single point, 4 runs (156 atoms): 455 to 1,571 s each on 16 vCPUs (AMD EPYC, Intel Xeon)."]}